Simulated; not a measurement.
{"fragment": "H2", "formula": "H2", "covered_by": "(CH3)3CN*, 3 in the cell, or 1.7 a nm²", "face": "Mo(110)", "about": "Part of a network of reactions for the thermal atomic layer deposition of Mo on itself. The slab was cut from the crystal at rev-vdW-DF2's lattice (a = 3.149 Å), and is 6.7 Å thick, with its lowest 50% of atoms held. In rev-vdW-DF2's tests of this slab with Cl, CO and an adatom, a finer k-mesh than the energies' moved an energy of adsorption by up to 0.03 eV (1.5%), a wider cell (where the site was the same) by 0.02 eV (0.8%), and more held layers by 0.02 eV (0.9%), where the percentages are of those energies' mean size. ", "method": "Plane-wave PAW DFT in our DFT code. rev-vdW-DF2 made the structures and vibrations, from starts that learned potentials proposed, and r²SCAN+rVV10, optB88-vdW and RPBE are single points on those structures. optB88-vdW is close kin to rev-vdW-DF2, so their agreement shows little. RPBE has no dispersion, so it binds large fragments too weakly, to the slab and to each other. A star marks what is adsorbed. Energies are electronic, with no zero-point energy unless they say so. PET-MAD ran with D3 dispersion. The slab is Mo100, with its lowest 50 atoms held, in a cell of 1.75 nm² by 25 Å, with a dipole correction. Its k-mesh is 2×2 shifted for structures and 3×3 for energies, which are extrapolated from a Gaussian smearing of 0.2 eV. Each energy had a search for lower electronic states. rev-vdW-DF2's also tested for a magnet, and the other methods have spin only where it found one. In a bond or a structure the slab's atoms are marked (s) and the layer's (l), and z is from the slab's highest atom under the layer alone. Atoms count as bonded within 1.22 times the sum of their covalent radii plus 0.1 Å, and hollows of different stacking aren't told apart. Wavenumbers are with the slab held still, so by the reduced mass the stretch of a bond to one of its atoms is too low, by up to about half where that atom is much the lighter. The layer is held still too, so the stretch of a heavy atom's bond to one of its light atoms can be several times too low. The layer's copies are spectators, and whatever the equation names is added to them. Every structure has that same count, which stay whole on the slab but are arranged anew, and its energy is taken against the layer alone, as its own search arranged it, which needn't be the lowest way. What is added can squeeze the spectators into the rest of a small cell, which can cost more than on a wide face at this coverage. Only a metal atom that is added, bare or in a complex, may bond to spectators, and not if one of its ligands is their like. Any other bond to one counts as another species, and so as another step. Whether such a layer would form, or last at a process's temperature, isn't tested here.", "the_layer_alone_in_rev-vdW-DF2": {"copies_by_their_bonds": {"N to 3 Mo": 3}}, "known_errors": ["Against 9 binding energies of H, O and small molecules on Ru, Rh and Ir, derived from measurements, the mean absolute error was 0.33 eV (29% of the mean size) in rev-vdW-DF2, 0.49 (43%) in r²SCAN+rVV10, 0.33 (29%) in optB88-vdW and 0.29 (25%) in RPBE. In rev-vdW-DF2, all of them were too strong. RPBE's error is mostly that of NH₃ and two alkanes, which it binds too weakly or not at all. In rev-vdW-DF2, 7 differences between them of over 0.2 eV (0.61 on average) were 25% off, and 100% had the right sign. So rev-vdW-DF2 missed our pass mark (0.2 eV and 25%, with differences under 50% off and 85% right in sign). Trends between faces are barely tested. No measured case had a halogen, a precursor or a large ligand, or was on Mo or a compound.", "That check is of clean faces. Among spectators only two values were checked, water's binding among O on Ru and CO's barrier to burning among O on Rh (with 0.44 of a layer, against the measured 0.5), and the mean absolute error was 0.18 eV (20% of the mean size) in rev-vdW-DF2, 0.33 (37%) in r²SCAN+rVV10, 0.18 (21%) in optB88-vdW and 0.27 (30%) in RPBE. These are too few for a pass.", "A lower arrangement may exist. A fragment that is no step's reactant has seldom had such a start.", "Of 161 random states and tops on covered faces, a search twice as long from another seed found one lower by over 0.1 eV for 29 (18%), by 1.12 eV at most, and only a higher one for 25. It found one for 1 of the 2 that had none.", "In 14 random cases with no spin in the narrower cells, VASP's r²SCAN+rVV10 gave the saddles' heights over their two ends within 0.008 eV of this program's on average (1.0% of their mean size), and 0.04 eV at worst."], "search": "The learned potential PET-MAD relaxed 56 starts, and then 32 changes to the lowest. The starts brought the free molecule down onto the layer or into a hole in it, or took its poses from the clean face, so a lower form may lie behind a barrier. Some were set aside, as it broke up (5 starts). Another learned potential relaxed the lowest again. DFT relaxed 5 of the proposed structures.", "reaction": "H2(g) → H2*", "its_energy_eV": {"covered": {"rev-vdW-DF2": -0.39, "r²SCAN+rVV10": -0.48, "optB88-vdW": -0.34, "RPBE": -0.18, "range": "0.30 eV, 86% of their mean size (0.14 eV without RPBE)", "signs": "agree"}, "clean": {"rev-vdW-DF2": -0.4, "r²SCAN+rVV10": -0.49, "optB88-vdW": -0.35, "RPBE": -0.21}}, "rise_from_the_clean_face_eV": {"rev-vdW-DF2": 0.01, "r²SCAN+rVV10": 0.01, "optB88-vdW": 0.01, "RPBE": 0.03, "range": "0.02 eV, of values near zero (0.00 eV without RPBE)", "signs": "too near zero to tell"}, "entrance": "PET-MAD pressed the molecule through the layer onto the slab and lifted it off in several ways, and DFT relaxed only the highest point of the lowest one or two, with the height of its centre held and springs that keep its bonds from stretching far, which can raise it. A point whose layer then moved by over 0.8 Å is passed over, so the easiest way in may be lower. It lay 6.1 Å from the slab, and at -0.03 eV against the free molecule in rev-vdW-DF2. So no clear barrier over the gas was seen, but the potential may hide one further in.", "in_rev-vdW-DF2": {"bonded": "H to 1 Mo (×2)", "bonded_on_the_clean_face": "H to 1 Mo (×2)", "bonds_to_the_slab_Å": {"H1–Mo(s)": [1.9], "H2–Mo(s)": [1.89]}, "own_bonds_Å": {"H1–H2": 0.88}, "bader_charge_e": -0.17, "bader_charges_e": {"H1": -0.09, "H2": -0.09}, "work_function_eV": {"the_layer_alone": 3.92, "with_it": 3.86}, "wavenumbers_cm-1": "185 217 298 855 1520 2488", "to_the_nearest_spectators_Å": ["H2–H(l) 2.62", "H2–H(l) 4.17", "H2–H(l) 4.36"], "structure_Å": "H1 0.00 0.00 1.85; H2 0.86 -0.14 1.88; Mo(s) 0.50 -0.17 0.02; H(l) 2.57 -1.78 3.01; H(l) 1.19 -4.14 2.97; H(l) 2.34 3.81 2.98"}, "notes": ["Some of the clean face's values are from a cell of another width."], "doubts": ["Some of these results are doubtful; see the notes after them."], "notes_on_the_results": {"doubts": ["On PET-MAD 17 of 40 starts of H2* on the clean face broke up, so it may split as it lands. Its state is only the lowest that stayed whole."]}, "run_times": ["a search for a fragment's layers with the learned potential PET-MAD (226 atoms): 4,236 s on 16 vCPUs (AMD EPYC).", "anneals by molecular dynamics, and relaxations with a learned potential, and not DFT (142 atoms): 165 s on one shared H100.", "relaxations with a learned potential, and not DFT, 2 runs (142 to 144 atoms): 2 s each on one shared H100.", "rev-vdW-DF2 relaxation of a slab in our DFT code, 9 runs (142 to 144 atoms): 279 to 617 s each on 16 vCPUs (AMD EPYC, Intel Xeon).", "rev-vdW-DF2 single point on a slab in our DFT code, with a search for lower electronic states, 4 runs (142 to 144 atoms): 83 to 881 s each on 16 vCPUs (AMD EPYC, Intel Xeon).", "a search for a fragment's poses with the learned potential PET-MAD (102 atoms): 205 s on 16 vCPUs (AMD EPYC).", "a search for a fragment's poses among spectators with the learned potential PET-MAD (144 atoms): 804 s on 16 vCPUs (AMD EPYC).", "r²SCAN+rVV10 single point on a slab in our DFT code, with a search for lower electronic states, 4 runs (142 to 144 atoms): 296 to 686 s each on 16 vCPUs (AMD EPYC, Intel Xeon).", "optB88-vdW single point on a slab in our DFT code, with a search for lower electronic states, 4 runs (142 to 144 atoms): 107 to 478 s each on 16 vCPUs (AMD EPYC, Intel Xeon).", "RPBE single point on a slab in our DFT code, with a search for lower electronic states, 4 runs (142 to 144 atoms): 97 to 194 s each on 16 vCPUs (AMD EPYC, Intel Xeon).", "rev-vdW-DF2 force constants of an adsorbate by finite differences in our DFT code (144 atoms): 407 s on 16 vCPUs (AMD EPYC).", "rev-vdW-DF2 relaxation with a molecule's height held in our DFT code, with the learned potential PET-MAD choosing the steps, 2 runs (144 atoms): 149 to 169 s each on 16 vCPUs (AMD EPYC).", "a run of our DFT code that needed more memory, 2 runs (142 to 144 atoms): 243 to 267 s each on 16 vCPUs (AMD EPYC).", "rev-vdW-DF2 single point on a slab in our DFT code, with a search for lower electronic states, 2 runs (142 to 144 atoms): 353 to 460 s each on 32 vCPUs (AMD EPYC, Intel Xeon)."]}